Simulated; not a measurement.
{"formula": "LiSeH", "space_group": "Ama2", "property": "spin–orbit splittings at the band edges", "method": {"name": "r²SCAN with spin–orbit coupling", "program": "dft", "known_error": "In our tests on 11 semiconductors with no atom heavier than tellurium, r²SCAN's split-off energies were typically 5% under the measured ones (in Carrier and Wei, arXiv:cond-mat/0403409), while its gaps are usually too narrow, and its spin splittings have had only one test against measurement (Sakano et al., arXiv:1205.3005)."}, "notes": ["The bands, and so the gap, were made self-consistent with spin–orbit coupling, with no atom moved.", "The remaining notes are on the crystal's structure and ground state.", "The gap in r²SCAN is typically 20 to 30% too narrow, by our tests."], "values": {"r²SCAN_gap_without_the_coupling_eV": 3.17, "r²SCAN_gap_with_the_coupling_eV": 3.15, "valence_top_at": "Γ", "conduction_bottom_at": "Γ", "valence_spin_splitting_meV": 0, "valence_spin_splitting_coefficient_α_eV_Å": "under 0.05", "conduction_spin_splitting_meV": 0, "conduction_spin_splitting_coefficient_α_eV_Å": 0.14}, "structure": {"cell": {"a": 6.378, "b": 5.915, "c": 5.836}, "sites": [["Li", "4a", 0, 0, 0], ["H", "4b", 0.25, 0.0678, 0.4433], ["Se", "4b", 0.25, 0.2396, 0.2623]], "relaxed_in": "r²SCAN", "starting_structure": "a calculated one, made by putting other elements into a structure from the Materials Project or the Crystallography Open Database and relaxing it with the learned potential PET-OMat"}, "ground_state": {"method": "r²SCAN", "program": "dft", "energy_above_hull_meV_per_atom": 0, "magnetic_order": "none"}, "notes_on_the_results": {"notes": ["Without the coupling, neither edge is a threefold level that lies clear of the other bands, so no split-off energy is given.", "Spins at the valence edge: the band's two branches lie within 1 meV of each other. Near Γ they have no splitting that is linear in k, or one with a coefficient under 0.05 eV Å. The fit gives about 0.020, which is too small to be resolved here.", "Spins at the conduction edge: the band's two branches lie within 1 meV of each other. Near Γ they part by 2αk, with a linear coefficient α of 0.14 eV Å along [1 0 0], under 0.05 along [0 1 0], and next to nothing at right angles to both. The spins keep mostly to one axis, along [0 1 0]. Their component along it makes up 91% of their squared length, with each direction of k weighted by its splitting squared. Rashba's pattern makes up 78% of the spins' squared length, with the same weights."]}, "run_times": {"this_property": ["r²SCAN+SOC single point with band energies (6 atoms, 96 k-points, with a search for the band edges over many further k-points): 6 s on 16 vCPUs (AMD EPYC)."]}}